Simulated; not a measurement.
{"formula": "VBO3", "space_group": "R-3c", "property": "the gap and the moments in a hybrid functional", "method": {"name": "a hybrid functional, starting from the crystal as relaxed in r²SCAN+U (U = 1 eV on V)", "program": "dft", "settings": {"hybrid": "r2SCAN0"}, "run_in": "r²SCAN0", "as_run": ["The DFT code calculated the crystal as relaxed in r²SCAN+U, with no atom moved and in its magnetic order, in r²SCAN0, which has 25% exact exchange at every range, with the rest of exchange and correlation from r²SCAN."], "in_general": "Bands and any moments are made self-consistent in the hybrid from the ground state's magnetic order, with atoms held and without spin–orbit coupling. The less a crystal screens, the more exact exchange it needs. In our tests against 125 nonmagnetic solids' measured gaps, HSE06 was mostly nearer where PBE0 gave under 5 eV, which averaged 0.5 too wide. PBE0 was nearer above. Beyond 6.5 eV both fell short. The DFT code gives the levels and the moments, and our own scripts find the band edges among them."}, "notes": ["The DFT code calculated the crystal as relaxed in r²SCAN+U, with no atom moved and in its magnetic order, in r²SCAN0, which has 25% exact exchange at every range, with the rest of exchange and correlation from r²SCAN."], "values": {"band_gap_by_r²SCAN0_in_eV": 4.21}, "structure": {"cell": {"a": 4.628, "c": 14.55}, "sites": [["V", "6b", 0, 0, 0], ["B", "6a", 0, 0, 0.25], ["O", "18e", 0.2976, 0, 0.25]], "relaxed_in": "r²SCAN+U (U = 1 eV on V)", "starting_structure": "a measured one from the Crystallography Open Database"}, "notes_on_the_results": {"notes": ["Band gap (r²SCAN0): 4.21 eV, indirect, from a point near k = (0, 0.28, 0.75) to Γ. Both edges belong to the majority spin. The least direct gap within one spin is 4.33 eV, at Γ. r²SCAN+U's own gap is 1.13 eV, and its least direct gap within one spin is 1.21 eV. Here k is in the reciprocal axes of the conventional cell.", "Moments in r²SCAN0: V 1.62 (1.61 before) μB, with a net moment of 2.00 μB per formula unit."]}, "run_times": {"this_calculation": ["r²SCAN0 single point with band energies (10 atoms, 108 k-points, bands at 3 k-points, spin-polarised): 19 s on 16 vCPUs (AMD EPYC)."]}}